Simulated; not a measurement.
{"property": "adsorption energy", "adsorbate": "HCOOH", "adsorbate_name": "formic acid", "adsorbate_formula": "CH2O2", "surface": "Ru(0001), with a quarter layer of O in hcp hollows (2×2)", "series": ["Adsorption of the carboxylic acids, RCOOH, on Ru(0001), with a quarter layer of O in hcp hollows (2×2), changing the group R", "Adsorption of HCOOH on metals with adsorbed O, changing the metal, with its usual cover of O", "Adsorption of HCOOH on the metals, nitrides and oxides that meet in selective deposition, changing the surface", "Adsorption of HCOOH on Ru(0001), changing how the surface is ended"], "definition": "The energy of the slab with one adsorbate, less those of the relaxed clean slab and the free adsorbate, so that a negative one means binding. It has no zero-point, thermal or spin–orbit term.", "method": "Plane-wave PAW DFT, with a dipole correction and Gaussian smearing of 0.2 eV, extrapolated to none. r²SCAN+rVV10 relaxed the slabs at a cutoff of 570 eV with a shifted 2×2 mesh, and their energies are single points with a shifted 3×3 mesh. rev-vdW-DF2 and vdW-DF2 each relaxed the lowest structure and its references again, with no search of its own (so a looser form may be lower in it) and with the slab scaled to its own lattice, at 510 eV (570 for vdW-DF2). The free adsorbate is in a box, at Γ with 0.01 eV of smearing. The DFT code's cutoffs are the middle of a smooth edge, and its single points have its search for lower electronic states. The slab's runs have no spin.", "slab": "The slab was cut from the bulk crystal, with 4 atomic layers. The lowest 2 are held at the bulk's places. Its cell has 64 Ru and 4 O, and one adsorbate on one side, which is 0.99 per nm².", "search": "The learned potential PET-MAD with D3 and another learned potential proposed poses from 208 starts and 72 further moves. DFT took a few steps in 10 trials, and went on to relax 3. The search was for the whole molecule, and didn't look for its reactions, whose products may lie much lower. Starts were put in contact, so a barrier may lie between the gas and a structure here.", "known_errors": "This sort of face wasn't checked against measurements. On others r²SCAN+rVV10 mostly bound small adsorbates too strongly, with mean errors of 23% for atoms, radicals and CO on bare metals, 31% for other molecules there and 41% on bare conducting compounds. Against the RPA on its own structures, on Cu, Ru, Mo and TiN, r²SCAN+rVV10 bound molecules more strongly by 0.42 eV on average (44%, in 38 cases), and atoms and radicals by 0.45 eV (12%, in 17). rev-vdW-DF2 did so by 21% and 13%. In 70 random cases, two searches that were at least as thorough as this one differed by over 0.05 eV in five (by up to 1.2 eV, or about 50%), and in a sixth only one of them found a minimum with the molecule whole. So a lower structure is missed in a few per cent or more. In 25 cases, 1.3 to 2 times the area moved the energy by 0.02 eV on average (1%), and 0.19 at most. On ten metallic faces two more held layers moved CO's and O's energies by 0.06 eV on average (2%), and by 0.13 at most.", "adsorption_energy_eV": {"r²SCAN+rVV10": -1.29, "rev-vdW-DF2": -1.09, "vdW-DF2": -0.9}, "agreement": "The 3 functionals agree on the sign. They span 0.39 eV, or 30% of r²SCAN+rVV10's value.", "log10_of_the_desorption_rate_per_s": {"about": "Only an estimate, which takes the binding energy for the barrier. Its prefactor of 1e16 per second is assumed, and could be off by two or three powers of ten. Each 0.1 eV of error in the energy is about another, and r²SCAN+rVV10 mostly binds too strongly, so the true rate is probably higher, and may lie outside the range. A reaction may come first.", "150 °C": {"r²SCAN+rVV10": 1, "range_over_the_functionals": [1, 5]}, "300 °C": {"r²SCAN+rVV10": 5, "range_over_the_functionals": [5, 8]}}, "in_r²SCAN+rVV10": {"geometry": {"about": "A bond here is a distance within 0.4 Å of the sum of two covalent radii, or 0.3 Å with H.", "binding": "1 of its O is bonded to 1 Ru of the surface. It donates 1 hydrogen bond.", "bonds_to_the_surface": {"adsorbate O (which had bonds to 1 C) to surface Ru": {"ang": [2.15], "bond_index_ICOBI": [0.25]}}, "hydrogen_bonds_ang": [{"adsorbate O–H···O": 1.55}], "height_of_its_lowest_O_over_the_outermost_O_ang": 0.96, "its_most_changed_bonds_free_and_adsorbed_ang": {"C–O": [[1.343, 1.293], [1.197, 1.229]], "O–H": [[0.97, 1.014]], "C–H": [[1.098, 1.094]]}, "largest_move_in_the_slab_but_for_H_ang": {"O": 0.06}, "shortest_distance_to_its_periodic_images_ang": 8.76}, "parts_of_the_energy_eV": {"straining_the_slab": 0.06, "straining_the_adsorbate": 0.17, "joining_the_two_in_those_shapes": -1.52}, "rVV10's_term_within_the_whole_eV": -0.27, "bader_charges_e": {"net_on_the_adsorbate's_atoms": 0.02, "at_its_closest_bonds_before_and_after": {"adsorbate O (which had bonds to 1 C)": [-1.21, -1.23], "surface Ru": [-0.01, 0.18]}}, "dipole_of_the_free_adsorbate_debye": 1.55, "work_function_clean_and_covered_eV": [5.29, 4.68], "d_band_centre_of_the_clean_site_from_the_fermi_level_eV": {"Ru": -1.64}, "vibrations": {"about": "Harmonic and unscaled. The slab is fixed but for atoms bonded to the adsorbate (unless 6.5 or more times as heavy as their partner), so some modes are partly the slab's. The zero-point change is with all of it fixed. The adsorbed list has only modes with over 12% of their kinetic energy on the adsorbate. Modes against the surface are rough, and those under 100 cm⁻¹ aren't listed.", "free_per_cm": [3706, 3030, 1809, 1400, 1300, 1117, 1044, 693, 631], "adsorbed_per_cm": [3081, 2778, 1655, 1421, 1388, 1258, 1058, 948, 692, 297, 283, 204, 166, 111], "change_of_zero_point_energy_on_adsorption_eV": 0.03}, "other_relaxed_structures": [{"binding": "1 of its O is bonded to 1 Ru of the surface.", "closest_bonds": ["adsorbate O (which had bonds to 1 C) to surface Ru, 2.15 Å"], "energy_from_the_same_zero_eV": -1.19}], "structure": {"about": "In Å, from the slab's nearest atom, with z along the outward normal.", "cell_ang": [[10.788, 0.0, 0.0], [-5.394, 9.343, 0.0], [0.0, 0.0, 24.0]], "adsorbate": ["O 0.05 -1.38 2.16", "C 0.03 -2.66 1.98", "O 0.00 -3.28 0.91", "H 0.03 -0.84 1.30", "H 0.05 -3.23 2.92"], "nearest_atoms_of_the_slab": ["O 0.00 0.00 0.00", "Ru -0.01 -3.07 -1.23", "Ru 1.44 -0.79 -1.20", "Ru -1.44 -0.78 -1.20", "O 2.70 -4.64 -0.06", "O -2.70 -4.64 -0.06", "Ru 1.27 -5.48 -1.19", "Ru -1.28 -5.48 -1.19", "Ru 2.70 -2.99 -1.19", "Ru -2.72 -3.00 -1.19", "Ru -0.01 1.67 -1.18"]}}, "as_the_other_functionals_relaxed_it": {"rev-vdW-DF2": {"lattice_longer_by_percent": 0.5, "bond_from_its_O_to_Ru_ang": 2.16}, "vdW-DF2": {"lattice_longer_by_percent": 3.6, "bond_from_its_O_to_Ru_ang": 2.27}}, "orbital_levels_from_the_vacuum_eV": {"about": "An empty level within 1.2 eV of the vacuum is left out.", "r²SCAN+rVV10": {"free_adsorbate": {"highest_filled": -7.23}}}, "runs_below": "They are those on the slab with its adsorbate, and any that ran out of memory. The references' had like inputs, and are left out with their warnings. The first steps were stopped after six on purpose, which the DFT code can call a failure.", "run_times": ["relaxations with a learned potential, and not DFT, 2 runs (73 atoms): 3 to 29 s each on one shared H100.", "anneals by molecular dynamics, and relaxations with a learned potential, and not DFT (73 atoms): 44 s on one shared H100.", "search for poses with the learned potential PET-MAD-S 1.6.0 and D3 (73 atoms): 671 s on 16 vCPUs (Intel Xeon).", "r²SCAN+rVV10 first steps from several poses in the DFT code, 3 runs (73 atoms): 209 to 461 s each on 8 vCPUs (AMD EPYC).", "r²SCAN+rVV10 relaxation, 3 runs (73 atoms): 57 to 419 s each on 8 vCPUs (AMD EPYC, Intel Xeon).", "r²SCAN+rVV10 forces at displaced structures, for vibrations, in the DFT code (73 atoms): 1,634 s on 8 vCPUs (AMD EPYC).", "r²SCAN+rVV10 single point, 2 runs (73 atoms): 246 to 566 s each on 8 vCPUs (AMD EPYC).", "rev-vdW-DF2 relaxation (73 atoms): 92 s on 8 vCPUs (AMD EPYC).", "rev-vdW-DF2 single point (73 atoms): 70 s on 8 vCPUs (AMD EPYC).", "vdW-DF2 relaxation (73 atoms): 165 s on 8 vCPUs (AMD EPYC).", "vdW-DF2 single point (73 atoms): 93 s on 8 vCPUs (AMD EPYC)."]}